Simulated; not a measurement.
{"series": "Ions by the loss of O from As(O)X3, in the gas", "what_changes": "the ligand X", "about": "These values are gathered from the members' own records, and the series may have further members that aren't given here. A pair of members is compared in the methods that have both. The methods disagree on it if two put it in opposite orders, each by more than any stated margin, and it's otherwise too close to tell if one is within that margin. Signs are counted likewise. A percentage is null where the mean size is within the margin. Agreement between methods doesn't show that they're right.", "quantities": [{"quantity": "the threshold at 0 K of dissociative attachment, with the electron on what is lost, in eV", "methods_and_checks": ["A threshold is the least energy that an electron has to bring for the parts at rest, with no barrier or resonance calculated, and a negative one means that the step gives out energy. Single points in PySCF, in a triple-zeta basis with diffuse functions (quadruple zeta for CCSD(T)), on ωB97X-D3(BJ) structures, with a shared spin–orbit shift and, unless the value is vertical, zero-point energy. A member may never have been made. Each ion has the lowest form that any start reached. Other isomers weren't searched for, and may lie lower. Thresholds of attachment aren't checked against measurements."], "members": [{"member": "e⁻ + AsOF3 → AsF3 + O⁻ (X = F)", "note": "ωB97M-V is 0.43 eV from CCSD(T) for this value, so the main value is unsure.", "ωB97M-V": 1.14, "PBE0-D3(BJ)": 1.3, "r²SCAN-D4": 1.37, "B2GP-PLYP-D3(BJ)": 1.36, "CCSD(T)": 1.57}, {"member": "e⁻ + AsOCl3 → AsCl3 + O⁻ (X = Cl)", "ωB97M-V": 1.39, "PBE0-D3(BJ)": 1.51, "r²SCAN-D4": 1.58, "B2GP-PLYP-D3(BJ)": 1.6, "CCSD(T)": 1.74}, {"member": "e⁻ + AsOBr3 → AsBr3 + O⁻ (X = Br)", "ωB97M-V": 1.44, "PBE0-D3(BJ)": 1.55, "r²SCAN-D4": 1.64, "B2GP-PLYP-D3(BJ)": 1.65, "CCSD(T)": 1.76}], "agreement": {"margin": 0.05, "all methods": {"on_each_member's_sign": {"agree": 3, "disagree": 0}, "on_each_pair's_order": {"agree": 2, "disagree": 0, "too_close_to_tell": 1}}, "PBE0-D3(BJ) against ωB97M-V": {"on_each_member's_sign": {"agree": 3, "disagree": 0}, "on_each_pair's_order": {"agree": 2, "disagree": 0, "too_close_to_tell": 1}, "mean_difference": 0.13, "mean_absolute_difference_as_percent_of_the_mean_size": 9.8, "mean_absolute_difference_in_changes_between_members_as_percent_of_their_mean_size": 16.7}, "r²SCAN-D4 against ωB97M-V": {"on_each_member's_sign": {"agree": 3, "disagree": 0}, "on_each_pair's_order": {"agree": 2, "disagree": 0, "too_close_to_tell": 1}, "mean_difference": 0.207, "mean_absolute_difference_as_percent_of_the_mean_size": 15.6, "mean_absolute_difference_in_changes_between_members_as_percent_of_their_mean_size": 13.3}, "B2GP-PLYP-D3(BJ) against ωB97M-V": {"on_each_member's_sign": {"agree": 3, "disagree": 0}, "on_each_pair's_order": {"agree": 2, "disagree": 0, "too_close_to_tell": 1}, "mean_difference": 0.213, "mean_absolute_difference_as_percent_of_the_mean_size": 16.1, "mean_absolute_difference_in_changes_between_members_as_percent_of_their_mean_size": 3.3}, "CCSD(T) against ωB97M-V": {"on_each_member's_sign": {"agree": 3, "disagree": 0}, "on_each_pair's_order": {"agree": 2, "disagree": 0, "too_close_to_tell": 1}, "mean_difference": 0.367, "mean_absolute_difference_as_percent_of_the_mean_size": 27.7, "mean_absolute_difference_in_changes_between_members_as_percent_of_their_mean_size": 36.7}}}, {"quantity": "the threshold at 0 K of dissociative ionisation, in eV", "methods_and_checks": ["A threshold is the least energy that an electron has to bring for the parts at rest, with no barrier or resonance calculated, and a negative one means that the step gives out energy. Single points in PySCF, in a triple-zeta basis with diffuse functions (quadruple zeta for CCSD(T)), on ωB97X-D3(BJ) structures, with a shared spin–orbit shift and, unless the value is vertical, zero-point energy. A member may never have been made. Each ion has the lowest form that any start reached. Other isomers weren't searched for, and may lie lower. The check that follows covers only the members that are marked as within it. On 16 measured thresholds of dissociative ionisation (of halomethanes, three hydrides and three carbonyls), ωB97M-V is off by a mean of 0.25 eV (2.1%), which passes the limit of 3% that was set beforehand, as do its trends."], "members": [{"member": "e⁻ + AsOF3 → AsF3⁺ + O + 2 e⁻ (X = F)", "ωB97M-V": 14.93, "PBE0-D3(BJ)": 14.88, "r²SCAN-D4": 14.98, "B2GP-PLYP-D3(BJ)": 15.04, "CCSD(T)": 15.25}, {"member": "e⁻ + AsOCl3 → AsCl3⁺ + O + 2 e⁻ (X = Cl)", "ωB97M-V": 13.23, "PBE0-D3(BJ)": 13.13, "r²SCAN-D4": 13.28, "B2GP-PLYP-D3(BJ)": 13.3, "CCSD(T)": 13.49}, {"member": "e⁻ + AsOBr3 → AsBr3⁺ + O + 2 e⁻ (X = Br)", "ωB97M-V": 12.67, "PBE0-D3(BJ)": 12.55, "r²SCAN-D4": 12.71, "B2GP-PLYP-D3(BJ)": 12.73, "CCSD(T)": 12.91}], "agreement": {"margin": 0.05, "all methods": {"on_each_member's_sign": {"agree": 3, "disagree": 0}, "on_each_pair's_order": {"agree": 3, "disagree": 0}}, "PBE0-D3(BJ) against ωB97M-V": {"on_each_member's_sign": {"agree": 3, "disagree": 0}, "on_each_pair's_order": {"agree": 3, "disagree": 0}, "mean_difference": -0.09, "mean_absolute_difference_as_percent_of_the_mean_size": 0.7, "mean_absolute_difference_in_changes_between_members_as_percent_of_their_mean_size": 3.1}, "r²SCAN-D4 against ωB97M-V": {"on_each_member's_sign": {"agree": 3, "disagree": 0}, "on_each_pair's_order": {"agree": 3, "disagree": 0}, "mean_difference": 0.0467, "mean_absolute_difference_as_percent_of_the_mean_size": 0.3, "mean_absolute_difference_in_changes_between_members_as_percent_of_their_mean_size": 0.4}, "B2GP-PLYP-D3(BJ) against ωB97M-V": {"on_each_member's_sign": {"agree": 3, "disagree": 0}, "on_each_pair's_order": {"agree": 3, "disagree": 0}, "mean_difference": 0.08, "mean_absolute_difference_as_percent_of_the_mean_size": 0.6, "mean_absolute_difference_in_changes_between_members_as_percent_of_their_mean_size": 2.2}, "CCSD(T) against ωB97M-V": {"on_each_member's_sign": {"agree": 3, "disagree": 0}, "on_each_pair's_order": {"agree": 3, "disagree": 0}, "mean_difference": 0.273, "mean_absolute_difference_as_percent_of_the_mean_size": 2.0, "mean_absolute_difference_in_changes_between_members_as_percent_of_their_mean_size": 3.5}}}, {"quantity": "the threshold at 0 K of dissociative attachment, with the electron on what remains, in eV", "methods_and_checks": ["A threshold is the least energy that an electron has to bring for the parts at rest, with no barrier or resonance calculated, and a negative one means that the step gives out energy. Single points in PySCF, in a triple-zeta basis with diffuse functions (quadruple zeta for CCSD(T)), on ωB97X-D3(BJ) structures, with a shared spin–orbit shift and, unless the value is vertical, zero-point energy. A member may never have been made. Each ion has the lowest form that any start reached. Other isomers weren't searched for, and may lie lower. Thresholds of attachment aren't checked against measurements."], "members": [{"member": "e⁻ + AsOF3 → AsF3⁻ + O (X = F)", "note": "ωB97M-V is 0.49 eV from CCSD(T) for this value, so the main value is unsure.", "ωB97M-V": 1.96, "PBE0-D3(BJ)": 1.96, "r²SCAN-D4": 2.15, "B2GP-PLYP-D3(BJ)": 2.1, "CCSD(T)": 2.45}, {"member": "e⁻ + AsOCl3 → AsCl3⁻ + O (X = Cl)", "ωB97M-V": 1.09, "PBE0-D3(BJ)": 1.07, "r²SCAN-D4": 1.21, "B2GP-PLYP-D3(BJ)": 1.2, "CCSD(T)": 1.41}, {"member": "e⁻ + AsOBr3 → AsBr3⁻ + O (X = Br)", "ωB97M-V": 0.9, "PBE0-D3(BJ)": 0.88, "r²SCAN-D4": 1.02, "B2GP-PLYP-D3(BJ)": 1.03, "CCSD(T)": 1.16}], "agreement": {"margin": 0.05, "all methods": {"on_each_member's_sign": {"agree": 3, "disagree": 0}, "on_each_pair's_order": {"agree": 3, "disagree": 0}}, "PBE0-D3(BJ) against ωB97M-V": {"on_each_member's_sign": {"agree": 3, "disagree": 0}, "on_each_pair's_order": {"agree": 3, "disagree": 0}, "mean_difference": -0.0133, "mean_absolute_difference_as_percent_of_the_mean_size": 1.0, "mean_absolute_difference_in_changes_between_members_as_percent_of_their_mean_size": 1.9}, "r²SCAN-D4 against ωB97M-V": {"on_each_member's_sign": {"agree": 3, "disagree": 0}, "on_each_pair's_order": {"agree": 3, "disagree": 0}, "mean_difference": 0.143, "mean_absolute_difference_as_percent_of_the_mean_size": 10.9, "mean_absolute_difference_in_changes_between_members_as_percent_of_their_mean_size": 6.6}, "B2GP-PLYP-D3(BJ) against ωB97M-V": {"on_each_member's_sign": {"agree": 3, "disagree": 0}, "on_each_pair's_order": {"agree": 3, "disagree": 0}, "mean_difference": 0.127, "mean_absolute_difference_as_percent_of_the_mean_size": 9.6, "mean_absolute_difference_in_changes_between_members_as_percent_of_their_mean_size": 2.8}, "CCSD(T) against ωB97M-V": {"on_each_member's_sign": {"agree": 3, "disagree": 0}, "on_each_pair's_order": {"agree": 3, "disagree": 0}, "mean_difference": 0.357, "mean_absolute_difference_as_percent_of_the_mean_size": 27.1, "mean_absolute_difference_in_changes_between_members_as_percent_of_their_mean_size": 21.7}}}]}